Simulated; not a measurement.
{"formula": "KBeCrS3", "space_group": "Cmcm", "property": "magnetic ordering temperature, exchange couplings and magnons", "method": {"name": "r²SCAN fit to collinear orders' energies, with a classical Monte Carlo", "program": "The DFT code and UppASD 6.0.2", "known_error": "On insulators in our tests, it came within a quarter of the measured ordering temperature for 8 of 17, and was mostly too high."}, "notes": ["These values belong to the calculated collinear order, which may well not be the real one, and another order would have others.", "The couplings are from the energies of collinear orders, with the relaxed crystal held. 12 runs were made, in cells of up to 24 atoms. The k-meshes have 20 to 40 points.", "The Curie–Weiss temperature is much rougher than an ordering temperature, and can have the wrong sign where couplings compete.", "A coupling's neighbours are the number of such pairs that an atom of its first site has, on average.", "With the same couplings, quantum spins S would have mean-field and Curie–Weiss temperatures (S + 1)/S times as large as these classical ones.", "For Cr, Mn, Fe and Ni, r²SCAN's couplings are about 1.2 to 2.2 times too strong (judging by Alaei et al., arXiv:2504.15764). Classical spins order too low, which partly hides that in the temperature.", "The remaining notes are on the crystal's structure and ground state.", "r²SCAN can choose the wrong magnetic order, or give one to a crystal that really has none."], "caution": "Some of these results are doubtful; see the notes after them.", "values": {"neel_temperature_K": 37, "mean_field_temperature_K": 101, "curie_weiss_temperature_K": 61, "model_keeps_the_order": true, "magnon_bandwidth_meV": 31, "fastest_magnon_speed_km_per_s": 4.2, "mean_spins_with_what_they_induce_μB": {"Cr": 3.0}, "chief_couplings": [{"pair": "Cr–Cr", "distance_Å": 3.56, "neighbours": 2, "spins": "parallel", "J_meV": 10.5}, {"pair": "Cr–Cr", "distance_Å": 5.89, "neighbours": 4, "spins": "opposed", "J_meV": -1.3}]}, "structure": {"cell": {"a": 3.561, "b": 14.018, "c": 9.373}, "sites": [["K", "4c", 0, 0.2574, 0.25], ["Be", "4c", 0, 0.5347, 0.25], ["Cr", "4a", 0, 0, 0], ["S", "4c", 0, 0.9455, 0.25], ["S", "8f", 0, 0.3894, 0.5602]], "relaxed_in": "r²SCAN", "starting_structure": "a calculated one from the Open Quantum Materials Database"}, "ground_state": {"method": "r²SCAN", "program": "dft", "energy_above_hull_meV_per_atom": 0, "magnetic_order": "antiferromagnetic"}, "notes_on_the_results": {"notes": ["They are fitted to E = −Σ J e·e over pairs of unit vectors, so a positive J favours parallel spins. There are 4 couplings, out to 7.2 Å, which take in those of longer bonds. Of the couplings, 2 are too small to tell from none, and taken as none. The fit has no separate term for one bond within that reach, at 7.12 Å, so its coupling is either missing or taken in by others. The model lacks a coupling between spins two steps apart along a row of neighbours, at 7.1 Å, which no order in a merely doubled cell can show. The fit misses the energies by 0.64 meV per spin, where those energies span 26 meV per spin. So large a misfit could hide weak couplings that matter, so the results are rough.", "All of one atom's couplings add up to: Cr +26.2 meV. In such a sum each counts as positive where it favours this order. In the model, parallel spins lie 5.2 meV per spin above this order, with the structure held.", "In the model this order is stable against every small turn, so no spiral, canting or other order lies lower. But the coupling that the model lacks, two steps along a row, can turn such an order into a spiral, and usually lowers the ordering temperature. So a spiral isn't ruled out for the crystal.", "In one direction its order has next to no stiffness, since its layers or chains are hardly coupled or since couplings cancel, and a lone layer or chain of such spins never quite orders. So the Monte Carlo's figure is only an estimate: the temperature at which the order spreads across the finite sample that was simulated, or across one of its layers. Whether and where the real crystal orders would depend on its anisotropy and on quantum fluctuations, which are left out.", "The magnons are from linear spin-wave theory without anisotropy. The long waves' speed in the slowest direction couldn't be settled.", "The remaining notes are on the crystal's structure and ground state.", "Without a U, the gap in r²SCAN of a compound with moments on an open d shell can be several times too narrow."]}, "run_times": {"this_property": ["r²SCAN single point, 7 runs (spin-polarised): from 12 s (12 atoms, 40 k-points) to 53 s (24 atoms, 20 k-points) on 4 vCPUs (Intel Xeon), summing to 3.2 min.", "r²SCAN single point, 5 runs (24 atoms, 24 k-points, spin-polarised): 9 to 17 s each on 16 vCPUs (Intel Xeon), summing to 62 s.", "UppASD, classical Heisenberg Monte Carlo temperature scan with the model's ground state and spin waves (2 spins and 6 couplings per cell, supercells of some thousands of spins): 16 s on 16 vCPUs (AMD EPYC).", "Together these used 34 vCPU-minutes."]}}